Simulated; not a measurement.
{"formula": "LaCuOTe", "space_group": "P4/nmm", "property": "relaxed structure and ground state", "method": {"name": "rVV10", "program": "VASP 6.6.1", "in_general": "The crystal is relaxed with density functional theory in VASP, a plane-wave PAW code, using rVV10, a nonlocal van der Waals functional, with spin. DFT starts from a learned potential's guess (PET-MAD or PET-OMat) where that lies near the starting structure, and from the starting structure too where the guess goes far. A few collinear magnetic orders are tried wherever a moment survives, and the relaxation keeps the starting symmetry unless such an order lowers it. All this is at 0 K, for perfectly ordered crystals, without zero-point energy, spin–orbit coupling or a Hubbard U. VASP gives the energies, forces and stresses, and our own optimiser moves the atoms and the cell, with the stress corrected for the finite cutoff.", "caveats": ["Spin–orbit coupling, which is left out, may narrow this gap. In our tests on 257 tellurides, pooled over methods from PBE and r²SCAN to hybrids and G₀W₀, it took 0.2 eV off the gap in the median, and up to 0.6."]}, "values": {"volume_Å3_per_atom": 21.1, "density_g_per_cm3": 6.81, "formation_energy_eV_per_atom": -1.943, "band_gap_eV": 1.22, "least_direct_gap_eV": 1.22, "magnetic_order": "none"}, "structure": {"origin_choice": 2, "cell": {"a": 4.218, "c": 9.488}, "sites": [["La", "2c", 0.25, 0.25, 0.3742], ["Cu", "2a", 0.75, 0.25, 0], ["O", "2b", 0.75, 0.25, 0.5], ["Te", "2c", 0.25, 0.25, 0.8232]], "relaxed_in": "rVV10", "starting_structure": "a calculated one from the Materials Project", "before_relaxation": {"space_group": "P4/nmm", "origin_choice": 2, "cell": {"a": 4.183, "c": 9.385}, "sites": [["La", "2c", 0.25, 0.25, 0.3737], ["Cu", "2a", 0.75, 0.25, 0], ["O", "2b", 0.75, 0.25, 0.5], ["Te", "2c", 0.25, 0.25, 0.8244]]}}, "notes_on_the_results": {"notes": ["Relaxed LaCuOTe: space group P4/nmm, 8 atoms in the primitive cell, 21.10 Å³ per atom, 6.81 g/cm³", "Neighbours: La has 4 O at 2.42 Å and 4 Te at 3.52 Å [LaO₄Te₄ square antiprism; 1 more Te at 4.26 Å]. Cu has 4 Te at 2.70 Å and 4 Cu at 2.98 Å [CuTe₄ tetrahedron, angles 103 to 113°]. O has 4 La at 2.42 Å. Te has 4 Cu at 2.70 Å and 4 La at 3.52 Å. The shortest La–La distance is 3.82 Å.", "Formation energy: −1.943 eV per atom, from double hcp La (space group P6_3/mmc), fcc Cu (space group Fm-3m), O₂ molecules and trigonal Te (space group P3_121).", "Magnetism: no moments survive from a start with parallel spins.", "Band gap (rVV10): 1.22 eV, direct, at Γ. Spin–orbit coupling, which is left out, may narrow this gap. In our tests on 257 tellurides, pooled over methods from PBE and r²SCAN to hybrids and G₀W₀, it took 0.2 eV off the gap in the median, and up to 0.6."]}, "run_times": {"this_calculation": ["VASP, rVV10 single point, 2 runs (8 atoms): 45 s (32 k-points, spin-polarised, light settings) and 75 s (128 k-points) on 16 vCPUs.", "The learned potential PET-OMat, finite-difference Hessian to precondition DFT's relaxation (8 atoms): 8 s on 4 vCPUs (AMD EPYC).", "VASP, rVV10 relaxation (8 atoms, 32 k-points, 3 steps): 2.3 min on 16 vCPUs (AMD EPYC).", "VASP, rVV10 single point with band energies (8 atoms, 64 k-points, bands at 61 k-points): 94 s on 16 vCPUs (AMD EPYC).", "Together these used 95 vCPU-minutes."]}}